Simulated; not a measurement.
{"formula": "Ti3SiO", "space_group": "Cmcm", "property": "surface energy and work function", "of": {"face": "(0 0 1)", "terminations": ["Ti, with O at 0.41 Å beneath it as cut", "TiSi, with Ti at 1.58 Å beneath it as cut"]}, "method": {"name": "r²SCAN on a slab", "program": "dft", "known_error": "In our r²SCAN tests, work functions were 0.2 eV too low on average and up to 0.7 (37 faces of 16 crystals), and five elements' mean surface energies within 21% of measurement; compounds' are untested."}, "notes": ["The surface stress is rough: in our test on one face of a metal, it went from 0.8 to 1.9 N/m with the mesh and the thickness.", "The cut breaks 30.6 Ti–Ti (2.96 to 3.16 Å), 18.4 Ti–Si (2.56 to 2.62 Å) and 6.1 Ti–O (2.05 Å) bonds per nm², for the two new faces together.", "The slab's two sides differ, so its energy and stress are their means, and any pair of numbers is in the order of the terminations.", "The slab is bare and stoichiometric. A learned potential (PET-OMat) chose its cut and starting positions, from which r²SCAN relaxed it, with its middle held. A reconstruction may have been missed, and no other thickness was tried."], "structure": {"cell": {"a": 3.15, "b": 10.365, "c": 7.94}, "sites": [["Ti", "4c", 0, 0.05, 0.25], ["Ti", "8f", 0, 0.3618, 0.0512], ["Si", "4c", 0, 0.7412, 0.25], ["O", "4a", 0, 0, 0]], "relaxed_in": "r²SCAN", "starting_structure": "a calculated one from the Alexandria database", "slab": {"atoms": 20, "thickness_A": 15.9, "surface_cell": {"a": 3.15, "b": 5.42, "gamma": 73.1}}}, "values": {"mean_surface_energy_J_per_m2": 2.3, "work_function_eV": [3.57, 4.03], "mean_tensile_surface_stress_averaged_over_directions_N_per_m": 3.3, "outer_atoms_move_out_from_slab_middle_A": [{"Ti": -0.17}, {"Ti": -0.1, "Si": 0.1}]}, "ground_state": {"method": "r²SCAN", "program": "dft", "energy_above_hull_meV_per_atom": 0, "magnetic_order": "none"}, "run_times": {"this_property": ["The learned potential PET-OMat, first guess at the structure, which DFT may not use (10 atoms): 15 s on 4 vCPUs (AMD EPYC).", "The learned potential PET-OMat, screening and relaxations of candidate slabs, 3 runs (at most 112 atoms): from 41 s (1 face) to 3.6 min (13 faces) on 16 vCPUs (AMD EPYC), summing to 5.8 min.", "r²SCAN relaxation in a fixed cell, 2 runs (30 k-points, cell with vacuum, 5 steps): 45 s (50 atoms) and 93 s (60 atoms) on 16 vCPUs.", "r²SCAN single point, 3 runs: from 67 s (20 atoms, 819 k-points) to 2.2 min (50 atoms, 56 k-points, cell with vacuum) on 4 vCPUs (Intel Xeon), summing to 4.6 min.", "r²SCAN single point (60 atoms, 63 k-points, cell with vacuum): 76 s on 16 vCPUs (AMD EPYC).", "r²SCAN relaxation in a fixed cell, 2 runs (cell with vacuum, 5 steps): 49 s (30 atoms, 60 k-points) and 56 s (20 atoms, 84 k-points) on 16 vCPUs.", "r²SCAN single point, 4 runs: from 15 s (10 atoms, 1,638 k-points) to 46 s (30 atoms, 126 k-points, cell with vacuum) on 16 vCPUs (AMD EPYC), summing to 2.1 min.", "Together these used 3.9 vCPU-hours.", "These runs were for 4 cuts of its faces together."]}}